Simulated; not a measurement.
{"formula": "TlCuSe", "space_group": "P4/nmm", "property": "surface energy and work function", "of": {"face": "(1 0 0)", "termination": "TlCuSe, with TlCuSe at 2.00 Å beneath it as cut"}, "method": {"name": "r²SCAN+rVV10 on a slab", "program": "dft", "known_error": "In our r²SCAN tests, work functions were 0.2 eV too low on average and up to 0.7 (37 faces of 16 crystals), and five elements' mean surface energies within 21% of measurement; compounds' are untested."}, "notes": ["The surface stress is rough: in our test on one face of a metal, it went from 0.8 to 1.9 N/m with the mesh and the thickness.", "Layers, chains or molecules can stay where the learned potential left them, with forces under the limit, so the outer atoms' moves are unsure.", "The cut breaks 12.0 Tl–Se (3.16 Å), 6.0 Cu–Cu (2.83 Å), 6.0 Cu–Se (2.50 Å) and 6.0 Tl–Cu (3.52 Å) bonds per nm², for the two new faces together.", "The slab is bare and stoichiometric. A learned potential (PET-OMat) chose its cut and starting positions, from which r²SCAN+rVV10 relaxed it. A reconstruction may have been missed, and no other thickness was tried.", "The values leave out spin–orbit coupling.", "The remaining notes are on the crystal's structure and ground state.", "r²SCAN+rVV10 puts Cu's and Ag's filled d levels too high, so such a compound's gap is typically 0.6 to 1.1 eV too narrow, and can close."], "caution": "Some of these results are doubtful; see the notes after them.", "values": {"surface_energy_J_per_m2": 0.34, "work_function_eV": null, "tensile_surface_stress_averaged_over_directions_N_per_m": 0.1, "outer_atoms_move_out_from_slab_middle_A": {"Tl": 0.33, "Cu": -0.67, "Se": 0.14}}, "structure": {"origin_choice": 2, "cell": {"a": 4.008, "c": 8.336}, "sites": [["Tl", "2c", 0.25, 0.25, 0.3475], ["Cu", "2a", 0.75, 0.25, 0], ["Se", "2c", 0.25, 0.25, 0.8201]], "relaxed_in": "r²SCAN+rVV10", "starting_structure": "a calculated one from the Open Quantum Materials Database", "slab": {"atoms": 24, "thickness_A": 16.0, "surface_cell": {"a": 4.01, "b": 8.34, "gamma": 90.0}}}, "ground_state": {"method": "r²SCAN+rVV10", "program": "dft", "energy_above_hull_meV_per_atom": 26, "magnetic_order": "none"}, "notes_on_the_results": {"notes": ["The crystal has next to no gap, but the slab has one of 0.53 eV, and its Fermi level is taken at the middle of that. So its levels are unreliable, and aren't given as values.", "Another cut of this face gives 0.35 J/m².", "The remaining notes are on the crystal's structure and ground state.", "Another structure of this formula, one built by analogy with a form of TlAgSe, in space group Pnma, lies 11 meV per atom below the crystal.", "Spin–orbit coupling takes the ground state's density of states at the Fermi level from 0.00 to 0.03 per eV per atom."]}, "run_times": {"this_property": ["The learned potential PET-OMat, first guess at the structure, which DFT may not use (6 atoms): 8 s on 4 vCPUs (AMD EPYC).", "The learned potential PET-OMat, screening and relaxations of candidate slabs, 3 runs (at most 128 atoms): from 60 s (1 face) to 4.3 min (12 faces) on 16 vCPUs, summing to 6.8 min.", "r²SCAN+rVV10 relaxation in a fixed cell, 4 runs (cell with vacuum): from 11 s (12 atoms, 81 k-points, 5 steps) to 3.6 min (48 atoms, 27 k-points, 7 steps) on 16 vCPUs (AMD EPYC), summing to 5.0 min.", "r²SCAN+rVV10 single point, 5 runs: from 13 s (12 atoms, 196 k-points, cell with vacuum) to 2.2 min (48 atoms, 56 k-points, cell with vacuum) on 16 vCPUs (AMD EPYC), summing to 4.0 min.", "r²SCAN+rVV10 single point, 3 runs (6 atoms): from 12 s (1,568 k-points) to 30 s (1,512 k-points) on 4 vCPUs (AMD EPYC), summing to 62 s.", "r²SCAN+rVV10 single point with band energies, 4 runs (cell with vacuum): from 13 s (12 atoms, 196 k-points, bands at 23 k-points) to 3.1 min (48 atoms, 56 k-points, bands at 21 k-points) on 16 vCPUs, summing to 5.0 min.", "Together these used 5.6 vCPU-hours.", "These runs were for 4 cuts of its faces together."]}}